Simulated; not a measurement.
{"formula": "BaPdCuGa", "space_group": "R3m", "property": "relaxed structure and formation energy", "method": {"name": "r²SCAN", "program": "dft", "known_error": "On alloys and other crystals with few anions or none in our tests, it missed measured formation enthalpies by 0.05 eV per atom and volumes by 1.5% on average. Its competing phases and elements may have used any of our builds. Put on one zero, their energies agreed within 0.13 meV per atom in nine of ten, but about one magnetic run in fifty ended in another state."}, "notes": ["A learned potential took the relaxation's first steps, and DFT finished it. No distortion of lower symmetry was looked for, except any that an order of spins or orbitals brings, so the crystal may be unstable against one.", "The hull is built from a list of measured and predicted phases of these elements, in the same method. Most of those were relaxed by a learned potential and then loosely by DFT, which in a few left the potential's cell as it was.", "In our tests the cohesive energies of 22 transition metals missed by 0.4 eV per atom on average, and a compound carries its elements' errors in proportion.", "The states at the Fermi level are averaged over about 0.1 eV.", "The formation energy is relative to bcc Ba, fcc Pd (ferromagnetic in r²SCAN, unlike the real metal; the moments lower that metal by about 10 meV per Pd atom), fcc Cu and α-Ga.", "Our list of phases has no other structure of this formula, so none was compared."], "structure": {"cell": {"a": 4.383, "c": 16.843}, "sites": [["Ba", "3a", 0, 0, 0], ["Pd", "3a", 0, 0, 0.1908], ["Cu", "3a", 0, 0, 0.8129], ["Ga", "3a", 0, 0, 0.5043]], "relaxed_in": "r²SCAN", "before_relaxation": {"source": "a calculated one from the Alexandria database", "space_group": "R3m", "cell": {"a": 4.431, "c": 16.984}, "sites": [["Ba", "3a", 0, 0, 0], ["Pd", "3a", 0, 0, 0.1916], ["Cu", "3a", 0, 0, 0.8115], ["Ga", "3a", 0, 0, 0.5044]]}}, "values": {"formation_energy_eV_per_atom": -0.481, "energy_above_hull_meV_per_atom": 48, "cohesive_energy_eV_per_atom": 3.7, "band_gap_eV": 0.0, "states_at_fermi_level_per_eV_per_atom": 0.63, "unenhanced_sommerfeld_coefficient_mJ_per_K2_per_mol_of_atoms": 1.48, "density_g_per_cm3": 6.7, "volume_Å3_per_atom": 23.35, "magnetic_order": "none", "dimensions_of_bonding": 3, "is_polar": true, "nearest_neighbours_Å": {"Pd–Ga": 2.55, "Cu–Ga": 2.56, "Ba–Cu": 3.15}, "neighbours": {"Ba": "4 Cu (1 at 3.15 and 3 at 3.53 Å), 4 Pd (1 at 3.21 and 3 at 3.49 Å) and 6 Ga (3 at 3.73 and 3 at 3.83 Å)", "Pd": "3 Ga at 2.55 Å, 3 Cu at 2.64 Å and 4 Ba (1 at 3.21 and 3 at 3.49 Å)", "Cu": "3 Ga at 2.56 Å, 3 Pd at 2.64 Å and 4 Ba (1 at 3.15 and 3 at 3.53 Å)", "Ga": "3 Pd at 2.55 Å, 3 Cu at 2.56 Å and 6 Ba (3 at 3.73 and 3 at 3.83 Å)"}, "lowest_mixture_of_other_formulas": [{"formula": "BaPdGa", "space_group": "P2_13", "share_of_atoms": 0.75, "formation_energy_eV_per_atom": -0.705, "structure_is_from": "Alexandria"}, {"formula": "Cu", "share_of_atoms": 0.25}], "energy_above_that_mixture_meV_per_atom": 48}, "notes_on_the_results": {"notes": ["No lower state came from starting with parallel spins."]}, "run_times": {"relaxation_and_ground_state": ["The learned potential PET-MAD, first guess at the structure, which DFT may not use (4 atoms): 12 s on 4 vCPUs (AMD EPYC).", "r²SCAN single point, 4 runs (4 atoms): from 4 s (320 k-points, light settings) to 14 s (320 k-points, spin-polarised, light settings) on 4 vCPUs (AMD EPYC), summing to 33 s.", "r²SCAN relaxation (4 atoms, 500 k-points, 4 steps): 18 s on 4 vCPUs (AMD EPYC).", "r²SCAN relaxation (4 atoms, 2,560 k-points, 5 steps): 19 s on 16 vCPUs (AMD EPYC).", "r²SCAN single point with band energies (4 atoms, 675 k-points, bands at 264 k-points): 16 s on 4 vCPUs (AMD EPYC).", "Together these used 10 vCPU-minutes."]}}